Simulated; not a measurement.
{"film": "amorphous In–Zn oxide (In:Zn = 1:2)", "defect": "one added H", "method": "Plane-wave PAW DFT in VASP 6.6.1, with the potentials In_d, Ga_d_GW, Zn, O and H, at 450 eV, in a periodic amorphous cell of about 72 metal atoms, made self-consistent at the one k-point (¼, ¼, ¼). Each run begins with a rough one in PBEsol, which in a charged cell gives a BRMIX warning, as it starts from neutral atoms. Every run is a single point at a structure that r²SCAN relaxed in our DFT code, in a cell that a learned potential had quenched. A defect's structure is a minimum from a search about one site. It needn't be the lowest there, nor its charge the stable one. The cell has one defect for about 100 O, and a uniform background cancels any charge. Its O are matched to the perfect film's by the least movement, which also names any vacant site, and a distance from the defect is from the nearest of that site and its H. r²SCAN and LAK are meta-GGAs, and HSE06 is a screened hybrid. A quadrupole coupling, as NMR sees it, is C_Q = eQV_zz/h, where V_zz is the largest principal value in size of the electric field gradient at the nucleus, with the atoms at rest and no spin. η is that tensor's asymmetry, from 0 to 1, and near 1 the sign of C_Q means little. Q is 2.85783 for ²H, −25.58 for ¹⁷O, 772 for ¹¹⁵In, 107 for ⁷¹Ga and 122 for ⁶⁷Zn, in mb (Pyykkö, Mol. Phys. 116, 1328, 2018), the last good to 8%. The cores are frozen, so their polarisation is left out. The atoms described are any H, any hydroxyl's O, the nearest metal to any H on metal and, where electrons are trapped, the nearby metal or pair of metals whose spheres gain most s electrons in r²SCAN. Beside an H, those must also match the metals that hold the electrons in our DFT code. If that leaves no O or no metal, the most changed one is added, which is that within 4 Å whose 1s level the defect moves most, up or down. In, Ga and Zn count as bonded to O within 2.65, 2.35 and 2.5 Å, and to H within 2.45, 2.2 and 2.25, and H to O within 1.3.", "film's_making": "The film is modelled by 7 cubic, periodic and stoichiometric cells of 156 atoms, with no surface and no hydrogen of their own. A learned potential cooled each from a melt, at 10 K/ps from 1,900 to 700 K, at no pressure. 1 more of this film's cells was dropped for beginning to crystallise. r²SCAN relaxed the cells to zero pressure, though a cube keeps a shear stress of about 1 GPa, and aged them: it put a vacancy (neutral, and +2) or a proton at each O, or a hydride beside each metal atom, relaxed, undid that and relaxed again, and kept any form that was over 0.04 eV lower with no O–O or metal–metal bond. A wider search can still find lower ones. A sputtered or ALD film isn't made so, and its structure may differ.", "known_errors": "Against PySCF's r²SCAN with all electrons in 11 small molecules, the gradients at In, Ga and Zn were on average 10 to 12% too small with the usual potentials, and 2 to 4% with semicore ones, which free the next s and p shells. With either they were about 4% too small at O, and 3% too large at H. In four cells of amorphous InGaZnO₄, semicore potentials raised In's by 10%, Ga's by 9% and Zn's by 4%. No value here is corrected for that. In five defects' cells with the usual potentials, a cutoff of 600 eV or four k-points moved an element's in r²SCAN by under 1% on average. No larger cell was tried, and no second code has repeated a film.", "lab_check": "Against seven measured couplings of Zn, Ga and O in crystalline oxides and hydroxides, r²SCAN's median miss was 20%, which misses our bar of 15%, LAK's 20% and HSE06's 18%. r²SCAN's were 20 to 26% too small at three Ga, 43% at the one Zn, and up to 17% too large at three O. With semicore potentials, which we tried afterwards, its median miss was 18%. We found none at In or H, or in a film.", "series": "Quadrupole couplings: added H atoms in amorphous In–Zn oxide (In:Zn = 1:2)", "cell": {"name": "cell 6, site 146", "atoms_with_no_defect": "In24 Zn48 O84", "side_Å": 12.61, "film's_density_g/cm³": 6.17}, "charge": "−1", "hydrogen_is": "H on metal", "atoms_within_4_Å_of_the_defect_or_described_below,_by_their_numbers_in_this_cell,_xyz_in_Å": "H 156: 0.00 0.00 0.00; In 19: 1.52 -0.68 0.88; Zn 60: -1.05 -1.70 0.09; In 18: -0.38 2.12 -0.61; O 93: -0.34 2.01 1.47; O 81: -1.35 -1.19 -1.79; O 86: 2.18 -0.84 -1.12; O 146: 0.20 -2.21 1.58; O 153: -2.53 1.27 -0.31; O 128: -2.38 -1.05 1.45; O 151: 1.71 2.37 -0.93; In 2: -0.01 -0.45 -3.16; O 108: -0.73 1.65 -2.64; In 15: -2.28 1.19 1.91; O 143: 1.68 0.31 2.73; Zn 67: 2.65 0.85 -1.89; Zn 57: -2.99 -0.17 -1.60; O 115: -1.37 -3.59 -0.67", "about_this_form": ["This form came from a search for H on metal, which usually isn't the lowest at this charge: in r²SCAN a hydroxyl beside a metal–metal bond is often lower."], "nuclei": [{"nucleus": "²H of atom 156", "is": "an H on metal", "neighbours_(and_how_many_O_each_metal_has)": "In at 1.88 Å (4 O), Zn at 2.00 Å (4 O), In at 2.24 Å (5 O); nearest O at 2.51 and 2.54 Å", "C_Q_MHz": {"r²SCAN": 0.033, "LAK": 0.035, "HSE06": 0.034}, "η": {"r²SCAN": 0.89, "LAK": 0.89, "HSE06": 0.95}}, {"nucleus": "¹⁷O of atom 93", "is": "the most changed O within 4 Å", "neighbours_(and_how_many_O_each_metal_has)": "In at 2.08 Å (5 O), In at 2.15 Å (6 O), In at 2.16 Å (6 O)", "from_the_defect_Å": 2.51, "in_the_perfect_film": "In at 2.07 Å (5 O), In at 2.16 Å (5 O), In at 2.19 Å (6 O)", "moved_from_there_Å": 1.21, "in_the_perfect_film_in_r²SCAN": {"C_Q_MHz": 4.61, "η": 0.32}, "C_Q_MHz": {"r²SCAN": 5.63, "LAK": 5.31, "HSE06": 5.89}, "η": {"r²SCAN": 0.48, "LAK": 0.45, "HSE06": 0.49}}, {"nucleus": "¹¹⁵In of atom 19", "is": "the nearest metal to an H on metal", "neighbours": "O at 2.11, 2.11, 2.14 and 2.19 Å; H at 1.88 Å; nearest metal Zn at 2.88 Å", "from_the_defect_Å": 1.88, "in_the_perfect_film": "O at 2.10, 2.10, 2.12, 2.16 and 2.26 Å; nearest metal Zn at 2.99 Å", "moved_from_there_Å": 0.27, "in_the_perfect_film_in_r²SCAN": {"C_Q_MHz": -180, "η": 0.49}, "C_Q_MHz": {"r²SCAN": 248, "LAK": 245, "HSE06": 261}, "η": {"r²SCAN": 0.56, "LAK": 0.55, "HSE06": 0.56}}], "other_atoms_within_4_Å": {"columns": "the atom (and its neighbours), its distance from the defect in Å, C_Q in MHz in the perfect film in r²SCAN, the same here in r²SCAN, LAK and HSE06, and η here in r²SCAN", "rows": ["Zn 60 (4 O and 1 H, was 4 O) 2.00 21.3 -19.1 -19.5 -19.8 0.81", "In 18 (5 O and 1 H, was 5 O) 2.24 -190 -230 -230 -243 0.81", "O 81 (InZn3) 2.54 -2.67 -2.87 -2.71 -3.01 0.54", "O 86 (InZn2) 2.59 3.56 3.47 3.19 3.62 0.42", "O 146 (In2Zn2) 2.72 2.88 2.80 2.62 2.95 0.69", "O 153 (In2Zn2) 2.85 -2.13 -2.47 -2.35 -2.57 0.28", "O 128 (In2Zn2) 2.98 2.00 2.01 1.94 2.14 0.63", "O 151 (In2Zn) 3.07 -4.04 -3.99 -3.64 -4.31 0.93", "In 2 (5 O) 3.19 -237 -278 -277 -293 0.72", "O 108 (In2Zn2) 3.20 2.18 2.18 2.07 2.28 0.79", "In 15 (6 O) 3.20 -148 201 198 213 0.91", "O 143 (In3Zn) 3.22 -1.92 -1.55 1.37 -1.70 0.85", "Zn 67 (4 O) 3.36 -24.2 -25.3 -25.6 -26.6 0.22", "Zn 57 (4 O) 3.40 6.0 4.9 5.0 5.1 0.74", "O 115 (Zn4) 3.90 -3.83 -3.94 -3.80 -4.04 0.53"]}, "run_times": ["r²SCAN ground state, with core levels and field gradients, in VASP, 2 runs (156 to 157 atoms): 397 to 506 s each on 16 vCPUs (AMD EPYC, Intel Xeon).", "LAK ground state, with core levels and field gradients, in VASP (157 atoms): 519 s on 16 vCPUs (AMD EPYC).", "HSE06 ground state, with core levels and field gradients, in VASP (157 atoms): 2,242 s on 16 vCPUs (AMD EPYC)."]}